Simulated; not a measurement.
{"formula": "Ga2SbOCl7", "space_group": "P2_1/m", "property": "band gap under pressure", "method": {"name": "r²SCAN+rVV10, from cells of slightly less and more volume with the shape and atoms relaxed, at 0 K", "program": "dft", "known_error": "In our tests of r²SCAN on nine mostly stiff crystals without moments, the gap's dE/d ln V was on average 1.0 eV from the measured one and its dE/dP 7 meV per GPa, though a soft crystal's error per GPa can be many times that."}, "notes": ["Its molecules, chains or layers are only weakly bound to one another, so the modulus, and any slope per GPa, is rough.", "The slopes leave out spin–orbit coupling, which can change them.", "The remaining notes are on the crystal's structure and ground state.", "In a crystal of molecules, the gap in r²SCAN+rVV10 was typically 35 to 45% narrower than by G₀W₀ in our tests."], "structure": {"cell": {"a": 6.653, "b": 14.335, "c": 6.856, "beta": 117.08}, "sites": [["Ga", "4f", 0.1723, 0.1304, 0.0055], ["Sb", "2e", 0.3099, 0.25, 0.6731], ["O", "2e", 0.2153, 0.25, 0.9181], ["Cl", "2e", 0.9391, 0.25, 0.3964], ["Cl", "4f", 0.1758, 0.6077, 0.0791], ["Cl", "4f", 0.264, 0.0673, 0.7581], ["Cl", "4f", 0.4159, 0.1145, 0.3425]], "relaxed_in": "r²SCAN+rVV10", "starting_structure": "a calculated one from the Materials Cloud three-dimensional crystals database, as copied in the data set Massive Atomic Diversity"}, "values": {"gap_slope_with_pressure_meV_per_GPa": -190, "gap_slope_with_log_volume_eV": 1.93, "least_direct_gap_slope_with_log_volume_eV": 1.69, "hydrostatic_bulk_modulus_GPa": 10.2}, "ground_state": {"method": "r²SCAN+rVV10", "program": "dft", "energy_above_hull_meV_per_atom": 2, "band_gap_eV": 4.28, "band_gap_with_spin_orbit_eV": 4.2, "magnetic_order": "none"}, "notes_on_the_results": {"notes": ["With 2% less and more volume (steps of 0.02 in ln V), and the shape and atoms relaxed, the pressure changes by +0.22 and −0.19 GPa, which is a bulk modulus of 10.2 GPa. Each 1% of volume changes a by 0.30%, b by 0.41% and c by 0.14%, and the angles too.", "The r²SCAN+rVV10 gap changes by −40 meV when squeezed and by +37 meV when stretched, so dE/d ln V is 1.93 eV and dE/dP is −190.1 meV per GPa.", "The least direct gap changes by −35 meV when squeezed and by +33 meV when stretched, so its dE/d ln V is 1.69 eV and its dE/dP is −166.4 meV per GPa."]}, "run_times": {"this_property": ["r²SCAN+rVV10 relaxation in a fixed cell, 7 runs (22 atoms, 80 k-points): from 38 s (1 step) to 1.7 min (6 steps) on 16 vCPUs (Intel Xeon), summing to 8.4 min.", "r²SCAN+rVV10 single point with band energies, 3 runs (22 atoms, 16 k-points): from 19 s to 26 s (both of those: bands at 55 k-points) on 16 vCPUs (Intel Xeon), summing to 65 s.", "Together these used 2.5 vCPU-hours."]}}